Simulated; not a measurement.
{"formula": "Sr2MgMoO6", "space_group": "I4/m", "property": "shifts of the vibrations at Γ with pressure", "method": {"name": "harmonic modes at Γ, from force constants by perturbation theory in r²SCAN, in cells with 2% less and more volume, with the shape and atoms relaxed", "program": "The DFT code, with our own scripts for the modes and their slopes", "known_error": "In our tests on 14 insulators without moments, half of 62 measured slopes, all under 10 cm⁻¹ per GPa, were met within 0.4, and nine in ten within 1.1."}, "notes": ["A Grüneisen parameter is −d ln ν/d ln V, and a slope is that times the frequency over the bulk modulus, both at zero pressure and 0 K.", "Under 50 cm⁻¹ neither a Grüneisen parameter nor a slope counts as a value, since a small error in the forces can change them much.", "In our tests, two codes' Grüneisen parameters differed by up to 0.15 for lines above 170 cm⁻¹, and mostly by up to 0.4 for those from 90 to 150, and none under 90 was compared. For a line near 90 cm⁻¹ that pressure softens fast, they were −5.9 and −4.4.", "Polar modes are taken at their transverse frequencies.", "The remaining notes are on the crystal's structure and ground state.", "A measured crystal that otherwise matches it is reported with a distortion to a lower symmetry, which the calculated one lacks.", "The gap in r²SCAN is typically 20 to 30% too narrow, by our tests."], "structure": {"cell": {"a": 5.559, "c": 7.96}, "sites": [["Sr", "4d", 0, 0.5, 0.25], ["Mg", "2a", 0, 0, 0], ["Mo", "2b", 0, 0, 0.5], ["O", "4e", 0, 0, 0.259], ["O", "8h", 0.2239, 0.2946, 0]], "relaxed_in": "r²SCAN", "starting_structure": "a calculated one from the Materials Project"}, "values": {"highest_mode_slope_cm-1_per_GPa": 5.9, "highest_mode_gruneisen_parameter": 1.03, "least_gruneisen_parameter_of_modes_from_50_cm-1": 0.64, "modes": [{"frequency_cm-1": 33, "symmetry": "Eg", "allowed_in": "Raman", "gruneisen_parameter": null, "slope_cm-1_per_GPa": null, "kinetic_energy_and_motion": "O 95%"}, {"frequency_cm-1": 136, "symmetry": "Eu", "allowed_in": "infrared", "gruneisen_parameter": 3.6, "slope_cm-1_per_GPa": 3.5, "kinetic_energy_and_motion": "Sr 53%, O 30%"}, {"frequency_cm-1": 137, "symmetry": "Eg", "allowed_in": "Raman", "gruneisen_parameter": 2.3, "slope_cm-1_per_GPa": 2.2, "kinetic_energy_and_motion": "Sr 95%"}, {"frequency_cm-1": 143, "symmetry": "Bg", "allowed_in": "Raman", "gruneisen_parameter": 2.4, "slope_cm-1_per_GPa": 2.4, "kinetic_energy_and_motion": "Sr 100%"}, {"frequency_cm-1": 159, "symmetry": "Ag", "allowed_in": "Raman", "gruneisen_parameter": 1.7, "slope_cm-1_per_GPa": 1.9, "kinetic_energy_and_motion": "O 100%"}, {"frequency_cm-1": 162, "symmetry": "Au", "allowed_in": "infrared", "gruneisen_parameter": 3.2, "slope_cm-1_per_GPa": 3.6, "kinetic_energy_and_motion": "Sr 55%, O 25%, Mo 18%"}, {"frequency_cm-1": 242, "symmetry": "Eu", "allowed_in": "infrared", "gruneisen_parameter": 0.99, "slope_cm-1_per_GPa": 1.7, "kinetic_energy_and_motion": "O 97%"}, {"frequency_cm-1": 263, "symmetry": "Bu", "allowed_in": "neither Raman nor infrared", "gruneisen_parameter": 1.06, "slope_cm-1_per_GPa": 2.0, "kinetic_energy_and_motion": "O 100%"}, {"frequency_cm-1": 308, "symmetry": "Eu", "allowed_in": "infrared", "gruneisen_parameter": 1.22, "slope_cm-1_per_GPa": 2.6, "kinetic_energy_and_motion": "O 47%, Mo 27%, Mg 24%"}, {"frequency_cm-1": 310, "symmetry": "Au", "allowed_in": "infrared", "gruneisen_parameter": 1.17, "slope_cm-1_per_GPa": 2.5, "kinetic_energy_and_motion": "O 50%, Mg 25%, Mo 24%"}, {"frequency_cm-1": 380, "symmetry": "Au", "allowed_in": "infrared", "gruneisen_parameter": 1.52, "slope_cm-1_per_GPa": 4.0, "kinetic_energy_and_motion": "Mg 67%, Mo 28%"}, {"frequency_cm-1": 386, "symmetry": "Eu", "allowed_in": "infrared", "gruneisen_parameter": 1.82, "slope_cm-1_per_GPa": 4.9, "kinetic_energy_and_motion": "Mg 66%, Mo 27%"}, {"frequency_cm-1": 449, "symmetry": "Bg", "allowed_in": "Raman", "gruneisen_parameter": 0.65, "slope_cm-1_per_GPa": 2.0, "kinetic_energy_and_motion": "O 100%"}, {"frequency_cm-1": 450, "symmetry": "Eg", "allowed_in": "Raman", "gruneisen_parameter": 0.64, "slope_cm-1_per_GPa": 2.0, "kinetic_energy_and_motion": "O 100%"}, {"frequency_cm-1": 561, "symmetry": "Ag", "allowed_in": "Raman", "gruneisen_parameter": 1.77, "slope_cm-1_per_GPa": 6.9, "kinetic_energy_and_motion": "O 100%; stretches Mo–O"}, {"frequency_cm-1": 567, "symmetry": "Bg", "allowed_in": "Raman", "gruneisen_parameter": 1.85, "slope_cm-1_per_GPa": 7.3, "kinetic_energy_and_motion": "O 100%; stretches Mo–O"}, {"frequency_cm-1": 626, "symmetry": "Eu", "allowed_in": "infrared", "gruneisen_parameter": 1.54, "slope_cm-1_per_GPa": 6.7, "kinetic_energy_and_motion": "O 94%; stretches Mo–O"}, {"frequency_cm-1": 628, "symmetry": "Au", "allowed_in": "infrared", "gruneisen_parameter": 1.4, "slope_cm-1_per_GPa": 6.2, "kinetic_energy_and_motion": "O 94%; stretches Mo–O"}, {"frequency_cm-1": 822, "symmetry": "Ag", "allowed_in": "Raman", "gruneisen_parameter": 1.03, "slope_cm-1_per_GPa": 5.9, "kinetic_energy_and_motion": "O 100%; stretches Mo–O"}], "bulk_modulus_GPa": 143, "percent_change_of_axes_for_1_percent_of_volume": {"a": 0.35, "c": 0.3}}, "ground_state": {"method": "r²SCAN", "program": "dft", "energy_above_hull_meV_per_atom": 0, "magnetic_order": "none"}, "notes_on_the_results": {"notes": ["A separate calculation of its harmonic spectrum, by frozen waves, found no imaginary mode at its own wavevectors."]}, "run_times": {"this_property": ["r²SCAN relaxation in a fixed cell, 5 runs (10 atoms, 300 k-points): from 5 s (2 steps) to 9 s (3 steps) on 16 vCPUs (AMD EPYC), summing to 35 s.", "r²SCAN DFPT Γ-point phonons with their ground state, 3 runs (10 atoms, 5×5×5 k-mesh): 11 to 16 s each on 16 vCPUs (AMD EPYC), summing to 42 s.", "Together these used 21 vCPU-minutes."]}}